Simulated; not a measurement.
{"film": "amorphous Ga–Zn oxide (Ga:Zn = 1:5)", "defect": "one H in an oxygen vacancy", "method": "Plane-wave PAW DFT in VASP 6.6.1, with the potentials In_d, Ga_d_GW, Zn, O and H, at 450 eV, in a periodic amorphous cell of about 72 metal atoms, made self-consistent at the one k-point (¼, ¼, ¼). Each run begins with a rough one in PBEsol, which in a charged cell gives a BRMIX warning, as it starts from neutral atoms. Every run is a single point at a structure that r²SCAN relaxed in our DFT code, in a cell that a learned potential had quenched. A defect's structure is a minimum from a search about one site. It needn't be the lowest there, nor its charge the stable one. The cell has one defect for about 100 O, and a uniform background cancels any charge. Its O are matched to the perfect film's by the least movement, which also names any vacant site, and a distance from the defect is from the nearest of that site and its H. r²SCAN and LAK are meta-GGAs, and HSE06 is a screened hybrid. A shift is a core electron's binding energy, as XPS sees it, less its element's mean in the perfect cell. An initial-state shift has no hole, and is that of the depth of r²SCAN's 1s level, for the metals too. A shift with the hole comes from the cost in total energy of taking an electron from one atom's O 1s, In 3d, Ga 2p or Zn 2p shell and out of the cell, while the valence electrons relax, without spin, and the atoms and the other core electrons are held. That cost less the 1s level's depth is set against its mean over eight O, or two atoms of that metal, drawn at random from the perfect cell, and the difference is added to the initial-state shift. A defect's cell is aligned with the perfect one on the levels of the half of the atoms that lie furthest from the defect. The atoms described are any hydroxyl's O, the nearest metal to any H on metal and, where electrons are trapped, the nearby metal or pair of metals whose spheres gain most s electrons in r²SCAN. Beside an H, those must also match the metals that hold the electrons in our DFT code. If that leaves no O or no metal, the most changed one is added, which is that within 4 Å whose 1s level the defect moves most, up or down. In, Ga and Zn count as bonded to O within 2.65, 2.35 and 2.5 Å, and to H within 2.45, 2.2 and 2.25, and H to O within 1.3.", "film's_making": "The film is modelled by 7 cubic, periodic and stoichiometric cells of 150 atoms, with no surface and no hydrogen of their own. A learned potential cooled each from a melt, at 30 K/ps from 1,900 to 700 K, at no pressure. Most compositions were cooled more slowly, but those like this one then tend to crystallise. 1 more of this film's cells was dropped for beginning to crystallise. r²SCAN relaxed the cells to zero pressure, though a cube keeps a shear stress of about 1 GPa, and aged them: it put a vacancy (neutral, and +2) or a proton at each O, or a hydride beside each metal atom, relaxed, undid that and relaxed again, and kept any form that was over 0.04 eV lower with no O–O or metal–metal bond. A wider search can still find lower ones. A sputtered or ALD film isn't made so, and its structure may differ.", "known_errors": "An initial-state shift can have the wrong sign beside a defect: in our first 450 or so defects, r²SCAN's hole added 0.4 to 1.0 eV at a hydroxyl, and took 0.3 to 1.0 eV from a metal with trapped electrons, 0.2 ± 0.1 from a hydride's metal and 0.1 ± 0.2 from an O beside a vacancy. Beside a charged defect that was alone, with no free carriers, the shifts would be roughly 0.2 eV higher for each positive charge and lower for each negative one, which can be 100% of them, and that isn't added. The few drawn atoms leave the zero of the shifts with a hole unsure by about 0.04 eV, or 8% of a shift of 0.5 eV. In five defects' cells, a cutoff of 600 eV or four k-points moved r²SCAN's shifts by at most 0.01 eV, or 2% of their mean size. Between gases, such shifts were within about 5% of those of PySCF with all electrons, though each metal had only two or three gases. No larger cell was tried, and no second code has repeated a film.", "lab_check": "Against hydroxyls' measured O 1s shifts in eight crystalline hydroxides and oxyhydroxides, r²SCAN's were 14% (0.16 eV) off on average, mostly too small, which passes our bar of 25%. LAK's and HSE06's were 12% off. In amorphous InGaZnO₄, ZnGa₂O₄ and ZnAl₂O₄, seven separations of O 1s from a metal's line, less the same in that metal's own oxide, were 92% (0.23 eV) off in r²SCAN, which misses that bar, though the sources themselves scatter by 0.1 to 0.3 eV. The shifts of metal–metal bonds in GaSe and InSe had the right sign and were 33% too small, but are too few for a test. No shift at a vacancy or a hydride was checked.", "series": "XPS shifts: single H atoms in oxygen vacancies in amorphous Ga–Zn oxide (Ga:Zn = 1:5)", "cell": {"name": "cell 7, site 147", "atoms_with_no_defect": "Ga12 Zn60 O78", "side_Å": 12.29, "film's_density_g/cm³": 5.27}, "charge": "+1", "hydrogen_is": "H on metal", "metals_about_the_vacant_site_in_the_perfect_film": "Zn4", "atoms_within_4_Å_of_the_defect_or_described_below,_by_their_numbers_in_this_cell,_xyz_in_Å": "the vacant site: -0.27 0.00 0.32; H 149: 0.00 0.00 0.00; Zn 68: 0.61 0.12 1.67; Zn 35: 0.38 -1.36 -1.08; Zn 61: -0.30 1.58 -0.91; O 93: -0.95 0.91 2.67; O 147: -0.56 -0.75 -2.73; O 142: 0.23 -1.43 2.80; O 73: 1.09 1.48 -2.27; Zn 46: -2.55 0.01 2.15; O 109: 1.99 1.45 1.59; O 102: 2.21 -1.60 -1.57; O 101: -2.07 1.63 -1.75; O 128: -2.68 -1.79 1.39; O 112: -0.75 -2.95 -0.99; O 135: -0.31 3.34 -0.10; Zn 64: -1.18 -2.70 2.27; Zn 34: -2.42 -0.15 -2.56; Zn 38: -2.58 -2.62 -0.33; Ga 9: 0.53 0.42 -3.66; Zn 71: 1.30 3.36 1.07; Zn 42: 3.64 0.88 0.73; Zn 55: -3.63 1.71 -0.53; Zn 47: -0.39 -0.18 4.23; O 79: -3.92 1.12 1.36; O 85: 3.73 -0.96 1.02", "atoms": [{"line": "O 1s of atom 85", "is": "the most changed O within 4 Å", "neighbours_(and_how_many_O_each_metal_has)": "Ga at 1.81 Å (4 O), Zn at 1.87 Å (4 O), Zn at 1.91 Å (4 O)", "from_the_defect_Å": 3.98, "in_the_perfect_film": "Ga at 1.83 Å (4 O), Zn at 1.93 Å (4 O), Zn at 2.13 Å (4 O), Zn at 2.14 Å (4 O)", "moved_from_there_Å": 0.51, "initial-state_shift_in_r²SCAN_eV": -0.34, "of_which_the_change_from_the_perfect_film_eV": -0.41, "shift_with_the_hole_eV": {"r²SCAN": -0.06, "LAK": -0.05, "HSE06": -0.06}}, {"line": "Zn 2p of atom 35", "is": "the nearest metal to an H on metal", "neighbours": "O at 1.91, 1.95 and 1.99 Å; H at 1.78 Å; nearest metal Zn at 2.88 Å", "from_the_defect_Å": 1.78, "in_the_perfect_film": "O at 1.94, 1.96, 2.00 and 2.00 Å; nearest metal Zn at 2.93 Å", "moved_from_there_Å": 0.19, "initial-state_shift_in_r²SCAN_eV": 0.46, "of_which_the_change_from_the_perfect_film_eV": 0.76, "shift_with_the_hole_eV": {"r²SCAN": 0.22, "LAK": 0.18, "HSE06": 0.24}}], "other_atoms_within_4_Å": {"columns": "the atom (and its neighbours), its distance from the defect in Å, its initial-state shift in r²SCAN, and the change in that from the perfect film, in eV", "rows": ["Zn 68 (3 O and 1 H, was 4 O) 1.61 0.58 0.43", "Zn 61 (3 O and 1 H, was 4 O) 1.85 0.58 0.82", "O 93 (Zn4) 2.61 -0.11 -0.24", "O 147 (GaZn3, was GaZn2) 2.89 -0.27 0.11", "O 142 (Zn4) 2.90 -0.16 -0.22", "O 73 (GaZn2) 2.92 -0.06 0.16", "Zn 46 (4 O) 2.93 -0.26 -0.19", "O 109 (Zn4) 2.93 -0.02 0.15", "O 102 (GaZn2) 3.15 -0.14 0.14", "O 101 (Zn4) 3.17 0.30 0.03", "O 128 (Zn4) 3.19 -0.25 -0.16", "O 112 (Zn4) 3.20 0.04 0.08", "O 135 (Zn4) 3.35 0.12 0.07", "Zn 64 (4 O) 3.45 -0.49 -0.13", "Zn 34 (4 O) 3.53 -0.02 -0.09", "Zn 38 (4 O) 3.55 -0.23 -0.02", "Ga 9 (4 O) 3.72 -0.04 0.08", "Zn 71 (4 O) 3.76 -0.16 -0.09", "Zn 42 (4 O) 3.81 -0.16 -0.15", "Zn 55 (4 O) 3.86 -0.19 -0.03", "Zn 47 (4 O) 3.91 0.05 0.17", "O 79 (Zn4) 3.96 -0.10 -0.02"]}, "initial-state_shifts_in_r²SCAN_of_the_cell's_77_O": {"mean_change_from_the_perfect_film_of_the_12_within_4_Å_eV": -0.03, "greatest_eV": {"here": 1.02, "at_the_same_sites_in_the_perfect_film": 0.79}, "number_over_+0.8_eV": {"here": 2, "at_the_same_sites_in_the_perfect_film": 0}}, "rough_addition_to_the_shifts_beside_the_defect_if_it_were_alone,_with_no_background_or_free_carriers,_as_a_point_charge_in_the_film's_calculated_static_permittivity_eV": 0.24, "mean_seconds_for_one_hole_on_16_vCPUs,_with_the_last_two_starting_from_r²SCAN's_orbitals": {"the start in PBEsol": 217, "r²SCAN": 186, "LAK": 252, "HSE06": 1982}, "run_times": ["r²SCAN ground state, with core levels and field gradients, in VASP, 2 runs (150 atoms): 455 to 501 s each on 16 vCPUs (AMD EPYC, Intel Xeon).", "single points with a core hole in r²SCAN, then LAK, then HSE06, in VASP, 2 runs (150 atoms): 2,358 to 2,920 s each on 16 vCPUs (AMD EPYC, Intel Xeon).", "LAK ground state, with core levels and field gradients, in VASP (150 atoms): 603 s on 16 vCPUs (AMD EPYC).", "HSE06 ground state, with core levels and field gradients, in VASP (150 atoms): 2,256 s on 16 vCPUs (AMD EPYC)."]}